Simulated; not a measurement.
{"material": "amorphous SiO₂/largely crystalline HfO₂ with an oxide layer of 75% Be and 25% Th", "family": "dipole layers between amorphous silica and largely crystalline hafnia", "design": {"dopant": "Be", "codopant": "Th", "share": 25}, "added_cations_1e14_per_cm2": {"Be": 5.44, "Th": 1.81}, "method": "Learned potentials made this structure. NEP89 quenched the two films, and PET-MAD relaxed them, and then, with every mass set to 25 u, melted the middle of the stack at 5000 K, held it at 3200 K for 4.5 ps, cooled it to 1400 K in 9 ps and then to 100 K, and relaxed it. r²SCAN at 500 eV (PAW, Γ point, dipole correction) then relaxed it for up to 12 steps, towards 0.12 eV/Å. Atoms tagged 0 stayed where the potentials put them, and those tagged 2 moved as one body. The undoped stacks' and crystalline oxides' values were calculated beforehand in the DFT code, with the same PAW files. A threshold shift is the vacuum step of a blank, which is the same stack with a layer of HfO₂, less this stack's.", "check_against_measurements": "This method missed its check: for six elements, differences between mean shifts were 0.32 V off, where 0.25 was allowed and predicting no change gives 0.44. That supports a large change's direction, and not its size. The other quantities are unchecked. No measured shift was compared for Be. No measured shift was compared for Th.", "limits": "There is no silicon channel, gate metal or fixed charge, and the layer was put at the interface by hand. The potentials have no explicit long-range electrostatics. PET-MAD's energies favour large dipoles more than r²SCAN's do, so it probably exaggerates differences between layers. The slab's free faces can set its gap. The melt's height is fixed by an assumed volume for each oxide, which the added thickness mostly repeats.", "note": "This is one small glass. Its step scatters from glass to glass by 0.6 to 1.2 V, depending on the layer, so only the mean of many is a prediction. A state's shares are as the DFT code divides it among the atoms, and another division would give other shares.", "zero_of_the_shifts": "The blank only adds HfO₂ to HfO₂, which should shift nothing, yet its vacuum step lies 0.26 ± 0.05 V from that of the stack with no layer, for an unknown cause. So the zero of these shifts is unsure by about that much, and those from the blank were mostly more negative than the measured ones. This layer's mean shift is negative from the blank and positive from the stack with no layer, so the calculation doesn't show which way it moves a threshold.", "threshold_shift_of_all_cells_V": {"mean": -0.109, "standard_error": 0.065, "cells": 127, "mean_from_the_stack_with_no_layer": 0.157}, "r2SCAN": {"vacuum_step_hafnia_less_silica_eV": -3.095, "slab_gap_eV": 3.265, "highest_filled_state_shares": {"O": 0.94, "Si": 0.04, "Hf": 0.0, "Th": 0.0, "Be": 0.02}, "lowest_empty_state_shares": {"O": 0.4, "Si": 0.0, "Hf": 0.6, "Th": 0.0, "Be": 0.0}, "threshold_shift_V": 1.45, "largest_force_left_eV_per_angstrom": 0.307, "dopants": {"Be": {"effective_coordination_number": 3.1, "oxygen_bond_angstrom": 1.565, "share_of_its_oxygens_on_Si": 0.53, "share_of_its_oxygens_on_Hf": 0.53}, "Th": {"effective_coordination_number": 6.42, "oxygen_bond_angstrom": 2.375, "share_of_its_oxygens_on_Si": 0.23, "share_of_its_oxygens_on_Hf": 0.85}}, "Si_O_Si_bridges": 41, "oxygens_on_one_Si": 14, "O_O_bonds": 0}, "structure_from_the_learned_potentials": {"cell_angstrom": [10.5, 10.5, 28.0], "elements": "O O O O O O Si Si Si O O O Si O Si Si Si Si O O O O O Si O O O Si O O Si O O O Si O O O Si O O Si O O O O O Si Si O Si O O O O O Si O O Si O Si O Si Si Si O O Si O O O O Hf Hf O Hf Hf O O Hf O O O Hf O O O O O O O Hf O Hf O O O O O Hf Hf O O O Hf Hf Hf O Hf O Hf O O O Hf O Hf O O O O O Hf O O O O O Hf O O Hf O Hf O O O Hf O O Hf Hf O O O O Th Be O Be O O O Be Be Th Be O O O Be", "tags": "110011000000110100011000011101011011011011000001000010111000010101010111122221121222212121222121212221222112111121121212212111122212111111112212111111111111111111", "positions_angstrom": [[5.932, 6.375, 13.914], [2.054, 3.942, 12.544], [2.245, 6.961, 5.901], [9.739, 0.756, 5.115], [1.479, 0.763, 11.017], [5.763, 10.382, 10.593], [4.377, 3.445, 6.683], [8.325, 4.834, 6.463], [2.793, 5.748, 6.83], [3.972, 4.904, 6.051], [1.731, 2.239, 8.753], [9.006, 8.667, 5.443], [9.022, 9.386, 13.571], [10.234, 9.09, 14.578], [6.05, 4.673, 8.691], [1.442, 3.027, 13.709], [5.438, 9.182, 6.519], [8.047, 7.608, 6.24], [8.058, 1.578, 6.886], [3.414, 2.553, 10.848], [3.545, 7.74, 10.336], [2.16, 9.079, 7.652], [0.265, 2.458, 6.691], [9.608, 6.411, 8.474], [4.755, 3.789, 8.243], [7.182, 4.238, 9.81], [4.675, 4.203, 12.605], [0.574, 9.9, 11.254], [3.973, 8.956, 5.844], [7.213, 6.066, 11.744], [6.451, 1.424, 6.763], [10.39, 2.733, 13.439], [3.254, 5.151, 10.522], [10.213, 9.863, 7.322], [8.121, 5.164, 10.813], [7.661, 3.766, 17.087], [1.187, 9.284, 5.244], [5.472, 6.037, 9.356], [2.54, 1.501, 9.971], [9.506, 5.06, 7.576], [9.239, 6.032, 9.982], [3.418, 3.979, 11.643], [5.422, 9.258, 8.162], [1.712, 4.614, 7.302], [3.032, 2.526, 6.569], [6.487, 8.022, 6.113], [5.645, 2.652, 6.051], [3.905, 6.333, 9.628], [9.346, 2.083, 6.025], [3.34, 6.514, 8.142], [2.411, 8.58, 6.116], [6.914, 4.845, 7.31], [8.096, 8.092, 13.337], [8.411, 7.38, 7.849], [0.284, 9.44, 9.74], [7.794, 2.414, 13.041], [7.457, 4.451, 15.576], [0.404, 7.352, 8.245], [8.251, 6.157, 5.526], [1.647, 2.975, 7.324], [6.047, 0.08, 5.96], [3.02, 8.23, 11.769], [5.942, 1.275, 8.296], [8.985, 3.459, 13.167], [10.173, 9.781, 5.701], [5.184, 0.077, 9.134], [8.738, 3.546, 5.542], [3.583, 0.463, 9.29], [0.667, 8.96, 8.266], [9.078, 4.278, 11.796], [1.458, 8.678, 11.92], [3.404, 7.177, 12.93], [2.219, 4.056, 19.297], [2.146, 4.527, 21.353], [9.143, 4.52, 21.359], [0.394, 0.385, 21.061], [0.399, 7.11, 22.454], [7.323, 5.606, 18.298], [4.989, 8.581, 14.492], [7.397, 5.636, 21.074], [3.639, 8.431, 18.76], [7.397, 0.386, 21.068], [5.648, 5.966, 22.885], [0.378, 3.107, 20.87], [3.895, 1.857, 22.454], [3.728, 9.624, 12.188], [2.144, 0.717, 22.871], [4.229, 0.978, 15.641], [5.642, 3.155, 22.838], [0.192, 8.565, 17.278], [2.154, 8.41, 22.817], [3.913, 8.359, 20.866], [0.39, 1.858, 22.453], [1.65, 0.124, 16.289], [3.904, 7.112, 22.453], [3.505, 1.401, 18.042], [9.15, 8.407, 22.831], [1.912, 7.852, 15.421], [2.15, 5.97, 22.877], [2.137, 3.157, 22.82], [5.649, 9.772, 21.349], [0.316, 3.617, 18.742], [9.146, 0.712, 22.879], [3.898, 0.386, 21.059], [5.654, 8.408, 22.829], [5.213, 0.417, 17.337], [7.474, 8.722, 18.711], [5.648, 4.521, 21.362], [0.909, 2.276, 17.457], [2.508, 2.06, 16.184], [2.128, 9.563, 19.223], [7.679, 2.609, 18.824], [5.64, 0.712, 22.877], [8.702, 7.025, 18.746], [9.45, 1.84, 18.888], [7.393, 1.858, 22.461], [2.196, 1.632, 14.109], [9.145, 9.771, 21.352], [6.186, 3.807, 14.784], [9.152, 5.965, 22.883], [3.903, 3.108, 20.873], [0.353, 5.499, 17.849], [3.901, 5.634, 21.069], [5.807, 7.566, 16.004], [6.077, 7.175, 18.278], [2.347, 6.966, 18.473], [5.852, 1.846, 18.713], [9.136, 3.155, 22.837], [7.391, 3.105, 20.876], [2.147, 9.776, 21.346], [7.258, 5.969, 16.233], [0.395, 5.633, 21.068], [4.095, 3.163, 18.743], [4.304, 9.063, 16.97], [0.107, 0.247, 17.777], [9.218, 9.63, 19.229], [5.635, 9.647, 19.186], [8.859, 4.366, 19.264], [6.521, 1.556, 14.22], [3.518, 3.778, 16.958], [0.393, 8.358, 20.868], [7.401, 7.112, 22.46], [0.295, 7.398, 18.789], [7.403, 8.356, 20.871], [7.948, 10.468, 14.316], [5.2, 0.785, 13.142], [6.756, 1.125, 16.236], [3.044, 9.807, 14.517], [4.994, 10.48, 11.871], [7.079, 9.15, 16.765], [7.881, 10.44, 15.954], [8.699, 4.392, 14.544], [1.643, 3.815, 15.152], [9.751, 10.026, 12.196], [4.741, 7.328, 13.59], [0.56, 8.606, 15.719], [2.281, 5.8, 16.3], [5.575, 4.803, 13.627], [4.335, 6.346, 16.304], [5.844, 4.414, 19.172], [9.195, 0.327, 16.628], [7.242, 6.931, 12.95]]}, "structure_after_r2SCAN": {"cell_angstrom": [10.5, 10.5, 28.0], "elements": "O O O O O O Si Si Si O O O Si O Si Si Si Si O O O O O Si O O O Si O O Si O O O Si O O O Si O O Si O O O O O Si Si O Si O O O O O Si O O Si O Si O Si Si Si O O Si O O O O Hf Hf O Hf Hf O O Hf O O O Hf O O O O O O O Hf O Hf O O O O O Hf Hf O O O Hf Hf Hf O Hf O Hf O O O Hf O Hf O O O O O Hf O O O O O Hf O O Hf O Hf O O O Hf O O Hf Hf O O O O Th Be O Be O O O Be Be Th Be O O O Be", "tags": "110011000000110100011000011101011011011011000001000010111000010101010111122221121222212121222121212221222112111121121212212111122212111111112212111111111111111111", "positions_angstrom": [[6.177, 6.494, 13.857], [2.295, 4.187, 12.434], [2.245, 6.961, 5.901], [9.739, 0.756, 5.115], [1.604, 0.819, 11.026], [5.932, 10.396, 10.536], [4.377, 3.445, 6.683], [8.325, 4.834, 6.463], [2.793, 5.748, 6.83], [3.972, 4.904, 6.051], [1.731, 2.239, 8.753], [9.006, 8.667, 5.443], [9.19, 9.363, 13.466], [10.303, 8.91, 14.529], [6.05, 4.673, 8.691], [1.802, 3.276, 13.636], [5.438, 9.182, 6.519], [8.047, 7.608, 6.24], [8.058, 1.578, 6.886], [3.516, 2.628, 10.787], [3.731, 7.855, 10.29], [2.16, 9.079, 7.652], [0.265, 2.458, 6.691], [9.608, 6.411, 8.474], [4.755, 3.789, 8.243], [7.168, 4.164, 9.812], [4.964, 4.243, 12.426], [0.752, 9.934, 11.226], [3.973, 8.956, 5.844], [7.365, 5.588, 12.026], [6.451, 1.424, 6.763], [10.775, 2.84, 13.431], [3.411, 5.248, 10.451], [10.213, 9.863, 7.322], [8.23, 4.957, 10.776], [8.253, 4.023, 16.848], [1.187, 9.284, 5.244], [5.586, 6.1, 9.312], [2.622, 1.557, 9.948], [9.506, 5.06, 7.576], [9.14, 6.06, 9.985], [3.649, 4.075, 11.532], [5.422, 9.258, 8.162], [1.712, 4.614, 7.302], [3.032, 2.526, 6.569], [6.487, 8.022, 6.113], [5.645, 2.652, 6.051], [4.023, 6.44, 9.571], [9.346, 2.083, 6.025], [3.34, 6.514, 8.142], [2.411, 8.58, 6.116], [6.914, 4.845, 7.31], [8.243, 8.105, 13.097], [8.411, 7.38, 7.849], [0.372, 9.468, 9.744], [8.167, 2.417, 13.077], [7.885, 4.641, 15.34], [0.404, 7.352, 8.245], [8.251, 6.157, 5.526], [1.647, 2.975, 7.324], [6.047, 0.08, 5.96], [3.23, 8.329, 11.738], [5.942, 1.275, 8.296], [9.348, 3.476, 13.043], [10.173, 9.781, 5.701], [5.233, 0.071, 9.124], [8.738, 3.546, 5.542], [3.644, 0.474, 9.32], [0.667, 8.96, 8.266], [9.363, 4.082, 11.552], [1.662, 8.724, 11.868], [3.723, 7.27, 12.856], [2.88, 4.446, 19.064], [2.867, 4.864, 21.106], [9.864, 4.858, 21.112], [1.116, 0.722, 20.814], [1.121, 7.447, 22.207], [8.003, 5.927, 18.053], [5.409, 8.746, 14.33], [8.118, 5.973, 20.827], [4.389, 8.502, 18.456], [8.118, 0.724, 20.821], [6.37, 6.304, 22.638], [1.1, 3.444, 20.623], [4.617, 2.194, 22.207], [3.929, 9.742, 12.138], [2.866, 1.054, 22.624], [4.909, 1.481, 15.513], [6.364, 3.492, 22.591], [0.818, 8.923, 17.065], [2.876, 8.747, 22.57], [4.634, 8.696, 20.618], [1.112, 2.196, 22.206], [2.331, 0.53, 16.159], [4.625, 7.45, 22.206], [4.057, 1.921, 17.896], [9.871, 8.745, 22.584], [2.381, 8.208, 15.195], [2.871, 6.308, 22.63], [2.859, 3.494, 22.573], [6.371, 10.109, 21.102], [0.969, 3.985, 18.495], [9.867, 1.049, 22.632], [4.62, 0.724, 20.812], [6.375, 8.746, 22.582], [5.713, 0.838, 17.339], [8.18, 9.025, 18.453], [6.37, 4.858, 21.115], [1.5, 2.643, 17.23], [3.133, 2.501, 16.006], [2.968, 9.788, 18.99], [8.318, 2.916, 18.58], [6.362, 1.049, 22.63], [9.392, 7.323, 18.51], [10.078, 2.132, 18.667], [8.115, 2.196, 22.214], [2.721, 1.973, 13.995], [9.866, 10.108, 21.105], [6.616, 3.946, 14.611], [9.874, 6.302, 22.636], [4.625, 3.445, 20.626], [0.98, 5.817, 17.558], [4.622, 5.971, 20.822], [6.389, 7.857, 15.802], [6.766, 7.5, 18.204], [2.872, 7.232, 18.332], [6.432, 2.275, 18.629], [9.858, 3.492, 22.59], [8.113, 3.442, 20.629], [2.869, 10.113, 21.098], [7.703, 6.18, 15.994], [1.117, 5.97, 20.821], [4.745, 3.659, 18.511], [4.954, 9.524, 16.799], [0.701, 0.598, 17.5], [9.95, 9.922, 18.996], [6.405, 10.026, 18.952], [9.517, 4.675, 19.004], [6.811, 1.654, 14.229], [4.138, 4.246, 16.697], [1.115, 8.695, 20.621], [8.123, 7.449, 22.213], [0.936, 7.801, 18.597], [8.124, 8.694, 20.624], [8.196, 10.49, 14.211], [5.51, 0.804, 13.121], [7.353, 1.266, 16.257], [3.646, 10.182, 14.451], [5.248, 10.541, 11.828], [7.838, 9.203, 16.496], [8.456, 10.592, 15.797], [9.105, 4.596, 14.279], [2.081, 4.137, 15.024], [9.952, 10.066, 12.179], [5.049, 7.478, 13.507], [0.937, 8.735, 15.483], [2.831, 6.166, 16.075], [6.099, 4.939, 13.149], [4.801, 7.001, 16.609], [6.53, 4.8, 18.949], [9.816, 0.626, 16.316], [7.466, 6.859, 12.904]]}, "run_times": ["melt and quench of 2 cells with the learned potential PET-MAD, 64 runs (162 atoms): 2,350 to 7,315 s each on 4 vCPUs (AMD EPYC, Intel Xeon).", "r²SCAN relaxation, 128 runs (162 atoms): 141 to 1,270 s each on 16 vCPUs (AMD EPYC, Intel Xeon).", "HSE06 single point, 4 runs (162 atoms): 645 to 1,052 s each on 16 vCPUs (AMD EPYC, Intel Xeon)."]}